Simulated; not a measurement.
{"formula": "BaFeF4", "space_group": "Cmc2_1", "property": "relaxed structure and ground state", "method": {"name": "r²SCAN0", "program": "dft", "in_general": "The crystal is relaxed with density functional theory in a plane-wave PAW code, using r²SCAN0, a hybrid of r²SCAN with a quarter of exact exchange, with spin. DFT starts from a learned potential's guess (PET-MAD or PET-OMat) where that lies near the starting structure, and from the starting structure too where the guess goes far. A few collinear magnetic orders are tried wherever a moment survives, and the relaxation keeps the starting symmetry unless such an order lowers it. All this is at 0 K, for perfectly ordered crystals, without zero-point energy, spin–orbit coupling, a Hubbard U or long-range dispersion forces. Here r²SCAN relaxes each crystal first and searches its magnetic orders. r²SCAN0 then relaxes it again on a coarser k-mesh, and its energy is corrected to the usual mesh by the change that r²SCAN shows between the two. In HSE06, where we tested it, that leaves an error of about 2 meV per atom in an insulator, and up to 20 in a metal. Where both functionals give a crystal no moments and a gap of over 0.15 eV, and r²SCAN shows that the coarser mesh displaces its structure, that is corrected in the same way."}, "structure": {"cell": {"a": 4.26, "b": 14.843, "c": 5.713}, "sites": [["Ba", "4a", 0, 0.1514, 0], ["Fe", "4a", 0, 0.4127, 0.0361], ["F", "4a", 0, 0.0834, 0.5414], ["F", "4a", 0, 0.3026, 0.2382], ["F", "4a", 0, 0.3257, 0.7633], ["F", "4a", 0, 0.4687, 0.3833]], "relaxed_in": "r²SCAN0", "starting_structure": "a measured one from the Crystallography Open Database", "before_relaxation": {"space_group": "Cmc2_1", "cell": {"a": 4.24, "b": 14.873, "c": 5.834}, "sites": [["Ba", "4a", 0, 0.1508, 0], ["Fe", "4a", 0, 0.4135, 0.0412], ["F", "4a", 0, 0.0799, 0.5474], ["F", "4a", 0, 0.3011, 0.239], ["F", "4a", 0, 0.331, 0.7636], ["F", "4a", 0, 0.4689, 0.3755]]}}, "values": {"volume_Å3_per_atom": 15.05, "density_g_per_cm3": 4.95, "formation_energy_eV_per_atom": -3.598, "band_gap_eV": 5.03, "least_direct_gap_eV": 5.03, "magnetic_order": "antiferromagnetic", "net_spin_moment_μB_per_formula_unit": 0.0, "largest_atomic_spin_moment_μB": 3.45}, "measured": ["Measured at an unlisted temperature: a = 4.240 Å, b = 14.873 Å and c = 5.834 Å (Averdunk and Hoppe, Zeitschrift für anorganische und allgemeine Chemie 559, 111, 1988; COD 1539611). The relaxed volume is 1.8% smaller. In the measured cell, the relaxed fractional coordinates put every atom within 0.08 Å of its measured place."], "notes_on_the_results": {"notes": ["Relaxed BaFeF₄: space group Cmc2_1, 12 atoms in the primitive cell, 15.05 Å³ per atom, 4.95 g/cm³", "Neighbours: Ba has 11 F at 2.62 to 3.49 Å [2 more F at 4.08 Å]. Fe has 6 F at 1.96 to 2.15 Å [FeF₆ octahedron, angles 77 to 103°]. F1 has 2 Fe at 2.13 Å (177° apart) and 3 Ba (1 at 2.81, 1 at 3.25 and 1 at 3.49 Å). F2 has 1 Fe at 2.00 Å and 3 Ba (1 at 2.62 and 2 at 2.69 Å). F3 has 1 Fe at 2.02 Å and 3 Ba (2 at 2.63 and 1 at 2.92 Å). F4 has 2 Fe at 1.96 and 2.15 Å (139° apart) and 2 Ba at 2.86 Å. The shortest Ba–Fe distance is 3.53 Å and Fe–Fe 3.86 Å.", "Formation energy: −3.598 eV per atom, from bcc Ba (space group Im-3m), ferromagnetic bcc Fe (space group Im-3m) and F₂ molecules.", "Magnetism: antiferromagnetic, with no net moment. Spins are opposed in all of the Fe–Fe pairs at 3.86 Å and in all at 4.26 Å. The spins form alternating (112) layers, 2.3 Å apart. The pairs that F bridges at over 140° are Fe–F–Fe at 4.26 Å (177°), all opposed. The moments within atomic spheres, whose radii are about 0.4 of each atom's shortest bond and so grow with it, are Fe ±3.45, F2 ±0.04, F3 ±0.03 μB. r²SCAN searched the magnetic orders from nine collinear starts, and its best with opposed spins was then relaxed in r²SCAN0, as were parallel spins. In r²SCAN0 it lies 17.5 meV per Fe below them. In r²SCAN itself, the best order with opposed spins lies 31 meV per Fe below parallel spins.", "r²SCAN had relaxed the crystal to 15.12 Å³ per atom.", "Band gap (r²SCAN0): 5.03 eV, direct. That is in the zone of the magnetic cell, which is twice as large as the crystal's primitive cell and folds its bands. On this structure r²SCAN's gap is 1.35 eV, and direct."]}, "run_times": {"this_calculation": ["r²SCAN single point, 15 runs: from 5 s (12 atoms, 36 k-points, light settings) to 39 s (12 atoms, 216 k-points, spin-polarised) on 4 vCPUs (AMD EPYC), summing to 5.6 min.", "r²SCAN single point, 3 runs (24 atoms, spin-polarised): from 11 s (18 k-points, light settings) to 32 s (120 k-points) on 16 vCPUs, summing to 66 s.", "r²SCAN relaxation (12 atoms, 135 k-points, spin-polarised, 8 steps): 80 s on 16 vCPUs (Intel Xeon).", "r²SCAN0 single point, 2 runs (spin-polarised): 53 s (12 atoms, 48 k-points) and 2.0 min (24 atoms, 24 k-points) on 16 vCPUs (AMD EPYC).", "PBEsol+U single point, 4 runs (spin-polarised): from 7 s (24 atoms, 8 k-points) to 10 s (12 atoms, 36 k-points) on 4 vCPUs (AMD EPYC), summing to 35 s.", "PBEsol+U search for the lowest filling of the orbitals, 2 runs (spin-polarised, light settings): 25 s (24 atoms, 8 k-points) and 35 s (12 atoms, 36 k-points) on 4 vCPUs (AMD EPYC).", "r²SCAN0 single point, 2 runs (spin-polarised): 2.2 min (12 atoms, 48 k-points) and 5.1 min (24 atoms, 24 k-points) on 16 vCPUs (AMD EPYC).", "r²SCAN0 relaxation, 2 runs (spin-polarised, 5 steps): 2.7 min (12 atoms, 48 k-points) and 3.3 min (24 atoms, 24 k-points) on 16 vCPUs (AMD EPYC).", "r²SCAN single point with band energies, 2 runs (24 atoms, 120 k-points, spin-polarised): 40 s (bands at 24 k-points) and 3.0 min (bands at 86 k-points) on 16 vCPUs (AMD EPYC).", "r²SCAN0 single point with band energies (24 atoms, 24 k-points, bands at 2 k-points, spin-polarised): 2.0 min on 16 vCPUs (AMD EPYC).", "Together these used 7.0 vCPU-hours."]}}